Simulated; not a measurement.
{"fragment": "RuCl2(CO)3", "formula": "RuC3O3Cl2", "covered_by": "CH3*, 6 in the cell, or 6.2 a nm²", "face": "CsCl-type RuSi(110)", "about": "Part of a network of reactions for the thermal atomic layer deposition of RuSi on itself. The slab was cut from the crystal at rev-vdW-DF2's lattice (a = 2.931 Å), and is 6.3 Å thick, with its lowest 50% of atoms held and Ru and Si outermost. In rev-vdW-DF2 it had the lowest surface energy of 8 endings of 5 low-index faces that aren't polar, each in its smallest cell, at chemical potentials midway between those of the film's equilibria with its two neighbouring solids. In rev-vdW-DF2's tests of this slab with Cl, CO and an adatom, a finer k-mesh than the energies' moved an energy of adsorption by up to 0.03 eV (1.5%), a wider cell (where the site was the same) by 0.02 eV (1.1%), and more held layers by 0.04 eV (2.2%), where the percentages are of those energies' mean size. The film is taken to be this form of the crystal, though it may grow in another, or be amorphous.", "method": "Plane-wave PAW DFT in our DFT code. rev-vdW-DF2 made the structures and vibrations, from starts that learned potentials proposed, and r²SCAN+rVV10, optB88-vdW and RPBE are single points on those structures. optB88-vdW is close kin to rev-vdW-DF2, so their agreement shows little. RPBE has no dispersion, so it binds large fragments too weakly, to the slab and to each other. A star marks what is adsorbed. Energies are electronic, with no zero-point energy unless they say so. PET-MAD ran with D3 dispersion. The slab is Ru32Si32, with its lowest 32 atoms held, in a cell of 0.97 nm² by 25 Å, with a dipole correction. Its k-mesh is 2×2 shifted for structures and 3×3 for energies, which are extrapolated from a Gaussian smearing of 0.2 eV. Each energy had a search for lower electronic states. rev-vdW-DF2's also tested for a magnet, and the other methods have spin only where it found one. In a bond or a structure the slab's atoms are marked (s) and the layer's (l), and z is from the slab's highest atom under the layer alone. Atoms count as bonded within 1.22 times the sum of their covalent radii plus 0.1 Å, and hollows of different stacking aren't told apart. Wavenumbers are with the slab held still, so by the reduced mass the stretch of a bond to one of its atoms is too low, by up to about half where that atom is much the lighter. The layer is held still too, so the stretch of a heavy atom's bond to one of its light atoms can be several times too low. The layer's copies are spectators, and whatever the equation names is added to them. Every structure has that same count, which stay whole on the slab but are arranged anew, and its energy is taken against the layer alone, as its own search arranged it, which needn't be the lowest way. What is added can squeeze the spectators into the rest of a small cell, which can cost more than on a wide face at this coverage. Only a metal atom that is added, bare or in a complex, may bond to spectators, and not if one of its ligands is their like. Any other bond to one counts as another species, and so as another step. Whether such a layer would form, or last at a process's temperature, isn't tested here.", "the_layer_alone_in_rev-vdW-DF2": {"copies_by_their_bonds": {"C to 1 Ru": 6}}, "known_errors": ["Against 9 binding energies of H, O and small molecules on Ru, Rh and Ir, derived from measurements, the mean absolute error was 0.33 eV (29% of the mean size) in rev-vdW-DF2, 0.49 (43%) in r²SCAN+rVV10, 0.33 (29%) in optB88-vdW and 0.29 (25%) in RPBE. In rev-vdW-DF2, all of them were too strong. RPBE's error is mostly that of NH₃ and two alkanes, which it binds too weakly or not at all. In rev-vdW-DF2, 7 differences between them of over 0.2 eV (0.61 on average) were 25% off, and 100% had the right sign. So rev-vdW-DF2 missed our pass mark (0.2 eV and 25%, with differences under 50% off and 85% right in sign). Trends between faces are barely tested. No measured case had a halogen, a precursor or a large ligand, or was on Mo or a compound.", "In all 26 whole reactions that were checked against tabulated enthalpies (of metal halides, carbonyls and RuO₄), all four methods put the way from the gaseous precursor to the film too far uphill, by a mean 1.6 to 1.9 eV a molecule (47% to 57% of the mean size). Their spread doesn't show this error, and how it's shared among the steps is unknown.", "That check is of clean faces. Among spectators only two values were checked, water's binding among O on Ru and CO's barrier to burning among O on Rh (with 0.44 of a layer, against the measured 0.5), and the mean absolute error was 0.18 eV (20% of the mean size) in rev-vdW-DF2, 0.33 (37%) in r²SCAN+rVV10, 0.18 (21%) in optB88-vdW and 0.27 (30%) in RPBE. These are too few for a pass.", "A lower arrangement may exist. A fragment that is no step's reactant has seldom had such a start.", "Of 161 random states and tops on covered faces, a search twice as long from another seed found one lower by over 0.1 eV for 29 (18%), by 1.12 eV at most, and only a higher one for 25. It found one for 1 of the 2 that had none.", "In 14 random cases with no spin in the narrower cells, VASP's r²SCAN+rVV10 gave the saddles' heights over their two ends within 0.008 eV of this program's on average (1.0% of their mean size), and 0.04 eV at worst."], "search": "The learned potential PET-MAD relaxed 56 starts, and then 32 changes to the lowest. The starts brought the free molecule down onto the layer or into a hole in it, or took its poses from the clean face, so a lower form may lie behind a barrier. Another learned potential relaxed the lowest again. DFT relaxed 6 of the proposed structures.", "reaction": "RuCl2(CO)3(g) → RuCl2(CO)3*", "its_energy_eV": {"covered": {"rev-vdW-DF2": -1.51, "r²SCAN+rVV10": -1.78, "optB88-vdW": -1.7, "RPBE": 1.74, "range": "3.52 eV, 209% of their mean size (0.27 eV without RPBE)", "signs": "differ, but only by RPBE's"}, "clean": {"rev-vdW-DF2": -3.15, "r²SCAN+rVV10": -3.37, "optB88-vdW": -3.1, "RPBE": -1.18}}, "rise_from_the_clean_face_eV": {"rev-vdW-DF2": 1.64, "r²SCAN+rVV10": 1.59, "optB88-vdW": 1.4, "RPBE": 2.91, "range": "1.51 eV, 80% of their mean size (0.24 eV without RPBE)", "signs": "agree"}, "entrance": "PET-MAD pressed the molecule through the layer onto the slab and lifted it off in several ways, and DFT relaxed only the highest point of the lowest one or two, with the height of its centre held and springs that keep its bonds from stretching far, which can raise it. A point whose layer then moved by over 0.8 Å is passed over, so the easiest way in may be lower. It lay 5.0 Å from the slab, and at -0.26 eV against the free molecule in rev-vdW-DF2. So no clear barrier over the gas was seen, but the potential may hide one further in. The layer moved by up to 0.5 Å in that relaxation, so a point further in may lie higher.", "in_rev-vdW-DF2": {"bonded": "Ru to 2 Ru and 1 Si; C to 1 Ru (×2); Cl to 1 Ru and 1 Si; Cl to 1 Ru", "bonded_on_the_clean_face": "Ru to 2 Ru and 1 Si; C to 1 Ru (×2); Cl to 1 Ru (×2)", "bonds_to_the_slab_Å": {"Ru1–Si(s)": [2.42], "Ru1–Ru(s)": [2.85, 2.85], "C2–Ru(s)": [2.08], "C6–Ru(s)": [2.14], "Cl8–Si(s)": [2.57], "Cl8–Ru(s)": [2.65], "Cl9–Ru(s)": [2.57]}, "own_bonds_Å": {"Ru1–C2": 2.02, "C2–O3": 1.19, "Ru1–C4": 1.98, "C4–O5": 1.14, "Ru1–C6": 1.99, "C6–O7": 1.18, "Ru1–Cl8": 2.45, "Ru1–Cl9": 2.43}, "bader_charge_e": -1.18, "bader_charges_e": {"Ru1": 0.58, "C2": 0.72, "O3": -1.12, "C4": 1.01, "O5": -1.08, "C6": 0.76, "O7": -1.1, "Cl8": -0.48, "Cl9": -0.47}, "work_function_eV": {"the_layer_alone": 4.92, "with_it": 5.34}, "wavenumbers_cm-1": "49 59 115 123 136 154 163 167 175 180 205 221 267 290 309 354 364 404 432 444 459 488 520 589 1739 1785 2040", "to_the_nearest_spectators_Å": ["O7–H(l) 2.24", "Cl9–H(l) 2.30", "O3–C(l) 2.61"], "structure_Å": "Ru1 0.00 0.00 2.07; C2 -0.90 1.81 2.11; O3 -1.64 2.26 2.91; C4 0.02 0.16 4.03; O5 0.03 0.22 5.18; C6 -1.94 -0.41 2.08; O7 -2.84 -0.45 2.85; Cl8 2.40 0.49 2.10; Cl9 0.78 -2.29 2.27; Si(s) 0.77 -0.57 -0.15; Ru(s) -0.37 2.04 0.11; Ru(s) -1.84 -0.47 -0.06; Si(s) 2.49 1.91 -0.04; Ru(s) 3.32 -0.54 -0.16; Ru(s) 1.66 -2.95 -0.06; H(l) -3.58 -2.54 2.58; H(l) -0.31 -4.31 2.48; C(l) -0.87 4.75 2.81"}, "doubts": ["Some of these results are doubtful; see the notes after them."], "notes_on_the_results": {"doubts": ["RuCl2(CO)3*, with the layer, moves an atom of the slab by about 1.07 Å, so it doesn't simply lie on the face as that was cut.", "In rev-vdW-DF2 2 of 6 starts of RuCl2(CO)3* didn't stay as they were. The lowest of those bonded to a spectator, or changed or pushed off one, 0.27 eV below the given state, which may be short-lived."]}, "run_times": ["a search for a fragment's layers with the learned potential PET-MAD (120 atoms): 3,605 s on 16 vCPUs (AMD EPYC).", "anneals by molecular dynamics, and relaxations with a learned potential, and not DFT (88 atoms): 97 s on one shared H100.", "relaxations with a learned potential, and not DFT, 2 runs (88 to 97 atoms): 1 to 2 s each on one shared H100.", "rev-vdW-DF2 relaxation of a slab in our DFT code, 11 runs (88 to 97 atoms): 67 to 561 s each on 16 vCPUs (AMD EPYC, Intel Xeon).", "rev-vdW-DF2 single point on a slab in our DFT code, with a search for lower electronic states, 7 runs (88 to 97 atoms): 18 to 690 s each on 16 vCPUs (AMD EPYC, Intel Xeon).", "a search for a fragment's poses with the learned potential PET-MAD (73 atoms): 981 s on 16 vCPUs (AMD EPYC).", "a search for a fragment's poses among spectators with the learned potential PET-MAD (97 atoms): 908 s on 16 vCPUs (AMD EPYC).", "r²SCAN+rVV10 single point on a slab in our DFT code, with a search for lower electronic states, 4 runs (88 to 97 atoms): 108 to 213 s each on 16 vCPUs (AMD EPYC, Intel Xeon).", "optB88-vdW single point on a slab in our DFT code, with a search for lower electronic states, 4 runs (88 to 97 atoms): 37 to 93 s each on 16 vCPUs (AMD EPYC, Intel Xeon).", "RPBE single point on a slab in our DFT code, with a search for lower electronic states, 4 runs (88 to 97 atoms): 56 to 74 s each on 16 vCPUs (AMD EPYC, Intel Xeon).", "rev-vdW-DF2 force constants of an adsorbate by finite differences in our DFT code, 2 runs (97 atoms): 255 to 339 s each on 16 vCPUs (AMD EPYC).", "rev-vdW-DF2 relaxation with a molecule's height held in our DFT code, with the learned potential PET-MAD choosing the steps, 2 runs (97 atoms): 202 to 241 s each on 16 vCPUs (AMD EPYC, Intel Xeon)."]}